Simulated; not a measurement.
{"formula": "CuTi16S32", "space_group": "R3m", "property": "relaxed structure and formation energy", "method": {"name": "r²SCAN", "program": "dft", "known_error": "On compounds other than oxides and halides in our tests, it missed measured formation enthalpies by 0.06 eV per atom and volumes by 1.6% on average. Its competing phases and elements may have used any of our builds. Put on one zero, their energies agreed within 0.13 meV per atom in nine of ten, but about one magnetic run in fifty ended in another state."}, "notes": ["A learned potential took the relaxation's first steps, and DFT finished it. No distortion of lower symmetry was looked for, except any that an order of spins or orbitals brings, so the crystal may be unstable against one.", "The hull is built from a list of measured and predicted phases of these elements, in the same method. Most of those were relaxed by a learned potential and then loosely by DFT, which in a few left the potential's cell as it was.", "In our tests the cohesive energies of 22 transition metals missed by 0.4 eV per atom on average, and a compound carries its elements' errors in proportion.", "The states at the Fermi level are averaged over about 0.1 eV.", "A label such as Ti1 counts that element's sites, in the structure's order.", "The formation energy is relative to fcc Cu, ω-Ti (lower in r²SCAN than its usual form) and orthorhombic S₈.", "Our list of phases has no other structure of this formula, so none was compared.", "The relaxed crystal is itself among the listed phases, one from the Materials Project."], "structure": {"cell": {"a": 6.963, "c": 68.249}, "sites": [["Cu", "3a", 0, 0, 0], ["Ti", "3a", 0, 0, 0.0951], ["Ti", "3a", 0, 0, 0.3459], ["Ti", "3a", 0, 0, 0.592], ["Ti", "3a", 0, 0, 0.8436], ["Ti", "9b", 0.1661, 0.8339, 0.8024], ["Ti", "9b", 0.1676, 0.8324, 0.5515], ["Ti", "9b", 0.1672, 0.8328, 0.0534], ["Ti", "9b", 0.1697, 0.8303, 0.3009], ["S", "3a", 0, 0, 0.0329], ["S", "3a", 0, 0, 0.1556], ["S", "3a", 0, 0, 0.2817], ["S", "3a", 0, 0, 0.4065], ["S", "3a", 0, 0, 0.5318], ["S", "3a", 0, 0, 0.6548], ["S", "3a", 0, 0, 0.7823], ["S", "3a", 0, 0, 0.9051], ["S", "9b", 0.1627, 0.8373, 0.1151], ["S", "9b", 0.1621, 0.8379, 0.3655], ["S", "9b", 0.1633, 0.8367, 0.6145], ["S", "9b", 0.1631, 0.8369, 0.8647], ["S", "9b", 0.1708, 0.8292, 0.2391], ["S", "9b", 0.1704, 0.8296, 0.4894], ["S", "9b", 0.1703, 0.8297, 0.7397], ["S", "9b", 0.1746, 0.8254, 0.9892]], "relaxed_in": "r²SCAN", "before_relaxation": {"source": "a calculated one from the Materials Project", "space_group": "R3m", "cell": {"a": 6.986, "c": 68.411}, "sites": [["Cu", "3a", 0, 0, 0], ["Ti", "3a", 0, 0, 0.0943], ["Ti", "3a", 0, 0, 0.3454], ["Ti", "3a", 0, 0, 0.5928], ["Ti", "3a", 0, 0, 0.8437], ["Ti", "9b", 0.1663, 0.8337, 0.8022], ["Ti", "9b", 0.1673, 0.8327, 0.552], ["Ti", "9b", 0.1679, 0.8321, 0.0527], ["Ti", "9b", 0.17, 0.83, 0.3013], ["S", "3a", 0, 0, 0.0325], ["S", "3a", 0, 0, 0.1554], ["S", "3a", 0, 0, 0.2823], ["S", "3a", 0, 0, 0.4057], ["S", "3a", 0, 0, 0.5322], ["S", "3a", 0, 0, 0.6554], ["S", "3a", 0, 0, 0.7821], ["S", "3a", 0, 0, 0.9055], ["S", "9b", 0.1623, 0.8377, 0.1148], ["S", "9b", 0.1624, 0.8376, 0.3648], ["S", "9b", 0.1632, 0.8368, 0.615], ["S", "9b", 0.1626, 0.8374, 0.865], ["S", "9b", 0.171, 0.829, 0.2395], ["S", "9b", 0.1708, 0.8292, 0.4894], ["S", "9b", 0.1707, 0.8293, 0.7391], ["S", "9b", 0.1737, 0.8263, 0.9893]]}}, "values": {"formation_energy_eV_per_atom": -1.471, "energy_above_hull_meV_per_atom": 8, "cohesive_energy_eV_per_atom": 5.01, "band_gap_eV": 0.0, "states_at_fermi_level_per_eV_per_atom": 0.14, "unenhanced_sommerfeld_coefficient_mJ_per_K2_per_mol_of_atoms": 0.32, "density_g_per_cm3": 3.23, "volume_Å3_per_atom": 19.49, "magnetic_order": "none", "dimensions_of_bonding": 3, "is_polar": true, "nearest_neighbours_Å": {"Cu–S": 2.23, "Ti–S": 2.37}, "neighbours": {"Cu": "4 S (3 at 2.23 and 1 at 2.24 Å) [CuS₄ tetrahedron]", "Ti1, Ti2, Ti3, Ti4, Ti5, Ti6, Ti7 and Ti8": "6 S at 2.37 to 2.49 Å [TiS₆ octahedron, angles 83 to 93°]", "S1 and S16": "1 Cu at 2.23 to 2.24 Å and 3 Ti at 2.46 to 2.49 Å", "S2, S3, S4, S5, S6, S7, S8, S9, S10, S11, S12, S13, S14 and S15": "3 Ti at 2.37 to 2.49 Å"}, "shortest_distances_of_other_pairs_Å": {"Ti–Ti": 3.42}, "lowest_mixture_of_other_formulas": [{"formula": "TiS2", "space_group": "P-3m1", "share_of_atoms": 0.735, "formation_energy_eV_per_atom": -1.498, "structure_is_from": "the Materials Project"}, {"formula": "CuTi4S8", "space_group": "F-43m", "share_of_atoms": 0.265, "formation_energy_eV_per_atom": -1.427, "structure_is_by_analogy": true}], "energy_above_that_mixture_meV_per_atom": 8}, "notes_on_the_results": {"notes": ["Through its 4 S, Cu shares corners with 12 Ti. Through its 6 S, each Ti shares edges with 6 Ti, and corners with 0 to 3 Cu.", "No lower state came from starting with parallel spins."]}, "run_times": {"relaxation_and_ground_state": ["The learned potential PET-MAD, first guess at the structure, which DFT may not use (49 atoms): 15 s on 4 vCPUs (Intel Xeon).", "r²SCAN single point, 5 runs (49 atoms): from 21 s (49 k-points, light settings) to 49 s (98 k-points) on 16 vCPUs (Intel Xeon), summing to 3.1 min.", "r²SCAN relaxation (49 atoms, 49 k-points, 6 steps): 63 s on 16 vCPUs (Intel Xeon).", "r²SCAN single point with band energies (49 atoms, 64 k-points, bands at 41 k-points): 89 s on 16 vCPUs (Intel Xeon).", "Together these used 91 vCPU-minutes."]}}